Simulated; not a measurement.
{"material": "amorphous SiO₂/largely crystalline HfO₂ with an oxide layer of 50% Ge and 50% Ra", "family": "dipole layers between amorphous silica and largely crystalline hafnia", "design": {"dopant": "Ra", "codopant": "Ge", "share": 50}, "added_cations_1e14_per_cm2": {"Ge": 3.63, "Ra": 3.63}, "method": "Learned potentials made this structure. NEP89 quenched the two films, and PET-MAD relaxed them, and then, with every mass set to 25 u, melted the middle of the stack at 5000 K, held it at 3200 K for 4.5 ps, cooled it to 1400 K in 9 ps and then to 100 K, and relaxed it. r²SCAN at 500 eV (PAW, Γ point, dipole correction) then relaxed it for up to 12 steps, towards 0.12 eV/Å. Atoms tagged 0 stayed where the potentials put them, and those tagged 2 moved as one body. The undoped stacks' and crystalline oxides' values were calculated beforehand in the DFT code, with the same PAW files. A threshold shift is the vacuum step of a blank, which is the same stack with a layer of HfO₂, less this stack's.", "check_against_measurements": "This method missed its check: for six elements, differences between mean shifts were 0.32 V off, where 0.25 was allowed and predicting no change gives 0.44. That supports a large change's direction, and not its size. The other quantities are unchecked. No measured shift was compared for Ge. No measured shift was compared for Ra.", "limits": "There is no silicon channel, gate metal or fixed charge, and the layer was put at the interface by hand. The potentials have no explicit long-range electrostatics. PET-MAD's energies favour large dipoles more than r²SCAN's do, so it probably exaggerates differences between layers. The slab's free faces can set its gap. The melt's height is fixed by an assumed volume for each oxide, which the added thickness mostly repeats.", "note": "This is one small glass. Its step scatters from glass to glass by 0.6 to 1.2 V, depending on the layer, so only the mean of many is a prediction. A state's shares are as the DFT code divides it among the atoms, and another division would give other shares.", "zero_of_the_shifts": "The blank only adds HfO₂ to HfO₂, which should shift nothing, yet its vacuum step lies 0.26 ± 0.05 V from that of the stack with no layer, for an unknown cause. So the zero of these shifts is unsure by about that much, and those from the blank were mostly more negative than the measured ones.", "threshold_shift_of_all_cells_V": {"mean": -0.895, "standard_error": 0.082, "cells": 118, "mean_from_the_stack_with_no_layer": -0.644}, "r2SCAN": {"vacuum_step_hafnia_less_silica_eV": 0.49, "slab_gap_eV": 3.124, "highest_filled_state_shares": {"Si": 0.0, "O": 0.95, "Hf": 0.04, "Ra": 0.0, "Ge": 0.0}, "lowest_empty_state_shares": {"Si": 0.1, "O": 0.64, "Hf": 0.02, "Ra": 0.07, "Ge": 0.17}, "threshold_shift_V": -2.016, "largest_force_left_eV_per_angstrom": 0.368, "dopants": {"Ge": {"effective_coordination_number": 4.05, "oxygen_bond_angstrom": 1.79, "share_of_its_oxygens_on_Si": 0.53, "share_of_its_oxygens_on_Hf": 0.4}, "Ra": {"effective_coordination_number": 5.72, "oxygen_bond_angstrom": 2.778, "share_of_its_oxygens_on_Si": 0.19, "share_of_its_oxygens_on_Hf": 0.76}}, "Si_O_Si_bridges": 44, "oxygens_on_one_Si": 8, "O_O_bonds": 0}, "structure_from_the_learned_potentials": {"cell_angstrom": [10.5, 10.5, 30.0], "elements": "Si Si O O Si O Si O Si Si O O O O O O Si O O Si O O Si O O O O O Si O O O O Si O O Si Si O O Si O Si Si O O Si Si O O O O O O Si O O O O O O O Si O O Si O Si Si O O Si O O O Hf Hf O Hf Hf O Hf Hf O O O O O O Hf O O O O O O O O O Hf Hf O O O Hf Hf O O O Hf O O O O Hf O Hf O O Hf Hf O Hf Hf Hf Hf O O O O O Hf O Hf O O O O O Hf O O O Hf Ra O Ra O O Ge Ge O O O O Ge O O O Ge O O Ra Ra", "tags": "10101111000111100010000110110000000110011110001110101001110001100001000111221222111212212211122122212112111212222121112212112121112222112121112211111111111111111111", "positions_angstrom": [[10.021, 5.008, 10.918], [3.743, 7.962, 6.372], [9.626, 7.999, 13.437], [6.683, 7.696, 8.266], [10.348, 7.173, 14.626], [1.335, 8.008, 9.626], [6.122, 9.736, 12.255], [2.692, 5.622, 9.407], [7.82, 4.75, 7.425], [2.595, 2.684, 7.701], [5.491, 1.182, 6.538], [2.415, 0.897, 12.791], [6.267, 4.075, 12.146], [5.362, 8.366, 12.599], [6.051, 9.985, 10.654], [7.615, 5.301, 8.943], [2.109, 6.927, 8.681], [10.08, 1.79, 8.537], [6.427, 6.429, 10.775], [6.416, 6.373, 9.151], [4.412, 10.348, 8.5], [3.906, 3.559, 8.02], [4.159, 0.345, 6.964], [7.728, 9.735, 12.67], [7.107, 6.301, 13.24], [9.396, 4.462, 7.261], [4.063, 2.881, 12.904], [4.175, 1.261, 10.744], [6.806, 7.455, 6.655], [1.114, 6.364, 7.549], [6.284, 1.548, 9.034], [2.072, 2.208, 9.137], [2.573, 7.153, 5.519], [4.028, 4.717, 9.141], [5.128, 5.672, 8.488], [0.075, 3.936, 9.861], [10.21, 7.973, 9.749], [6.64, 1.864, 7.469], [7.368, 5.939, 6.399], [4.373, 5.597, 13.076], [0.812, 1.286, 12.638], [0.362, 4.777, 12.306], [9.312, 9.31, 12.485], [9.496, 8.738, 6.727], [3.752, 9.564, 6.072], [1.523, 3.654, 7.028], [3.945, 1.347, 12.339], [0.548, 2.398, 9.667], [4.249, 4.192, 10.646], [0.493, 5.216, 5.332], [9.957, 6.467, 10.275], [6.892, 3.44, 7.192], [8.536, 4.759, 11.498], [9.544, 8.254, 8.288], [1.056, 6.641, 5.957], [10.324, 0.013, 13.009], [9.653, 8.968, 10.929], [0.451, 1.689, 11.123], [3.296, 7.754, 7.936], [2.926, 1.389, 6.81], [8.011, 1.134, 7.071], [8.415, 3.497, 14.133], [4.669, 4.232, 12.203], [10.473, 7.84, 5.774], [5.292, 7.533, 6.039], [9.605, 1.288, 7.043], [10.063, 10.273, 6.662], [5.226, 0.53, 9.722], [0.107, 3.94, 6.324], [7.954, 8.522, 6.185], [10.096, 2.412, 5.935], [7.13, 5.412, 11.878], [0.626, 2.425, 20.845], [8.697, 6.761, 18.626], [1.996, 4.045, 22.851], [8.716, 0.544, 24.233], [7.151, 2.306, 19.19], [4.714, 7.55, 22.658], [3.469, 0.546, 24.243], [6.13, 2.296, 23.133], [0.596, 7.636, 19.05], [1.925, 9.291, 19.388], [2.019, 2.203, 19.215], [9.966, 4.048, 22.647], [8.554, 5.772, 20.917], [9.965, 0.547, 22.651], [4.765, 2.3, 24.609], [5.841, 9.27, 20.936], [4.715, 0.55, 22.655], [0.882, 5.796, 23.133], [2.087, 2.184, 17.198], [9.63, 3.517, 16.486], [8.363, 4.076, 18.878], [9.964, 7.547, 22.648], [1.995, 7.548, 22.853], [0.663, 0.513, 19.07], [10.013, 2.299, 24.607], [7.573, 9.297, 24.657], [7.572, 5.792, 24.662], [7.118, 5.658, 19.46], [6.13, 9.296, 23.135], [3.197, 0.458, 18.939], [2.965, 4.124, 19.021], [2.322, 2.296, 24.668], [9.702, 7.531, 20.54], [9.662, 0.532, 20.437], [3.385, 5.823, 20.828], [2.323, 9.297, 24.668], [8.671, 9.225, 20.248], [3.467, 7.546, 24.245], [7.244, 0.546, 22.841], [4.715, 4.054, 22.657], [1.995, 0.546, 22.855], [1.759, 9.253, 17.181], [0.882, 2.296, 23.137], [5.932, 2.271, 20.938], [9.682, 5.355, 17.419], [5.869, 5.778, 21.049], [10.014, 9.292, 24.607], [8.719, 7.543, 24.234], [9.7, 4.015, 20.574], [7.572, 2.294, 24.656], [4.648, 0.47, 20.496], [4.577, 7.571, 20.518], [0.881, 9.296, 23.136], [1.888, 5.866, 19.431], [7.245, 4.046, 22.843], [0.607, 9.294, 21.012], [5.782, 4.079, 18.998], [9.84, 7.542, 16.208], [7.242, 7.544, 22.849], [3.467, 4.046, 24.244], [10.014, 5.794, 24.604], [8.718, 4.044, 24.232], [0.625, 5.818, 21.017], [8.578, 0.937, 18.623], [4.764, 5.797, 24.619], [5.802, 0.787, 18.768], [2.322, 5.797, 24.664], [4.432, 4.027, 20.571], [5.217, 7.4, 15.236], [1.388, 6.048, 17.193], [4.766, 9.299, 24.614], [6.128, 5.794, 23.14], [7.415, 9.078, 17.979], [7.719, 5.298, 16.504], [10.481, 1.034, 16.462], [6.834, 2.506, 16.567], [3.365, 9.264, 20.783], [5.491, 6.953, 13.628], [7.935, 3.658, 15.892], [3.43, 2.24, 20.694], [1.392, 7.636, 14.883], [0.331, 4.458, 18.887], [3.141, 7.498, 18.931], [10.038, 4.054, 13.706], [10.179, 5.54, 14.711], [5.167, 0.422, 12.984], [5.832, 7.136, 18.835], [1.153, 7.73, 16.705], [0.459, 2.485, 13.728], [8.55, 2.293, 20.745], [4.41, 5.683, 16.864], [4.299, 1.067, 16.511]]}, "structure_after_r2SCAN": {"cell_angstrom": [10.5, 10.5, 30.0], "elements": "Si Si O O Si O Si O Si Si O O O O O O Si O O Si O O Si O O O O O Si O O O O Si O O Si Si O O Si O Si Si O O Si Si O O O O O O Si O O O O O O O Si O O Si O Si Si O O Si O O O Hf Hf O Hf Hf O Hf Hf O O O O O O Hf O O O O O O O O O Hf Hf O O O Hf Hf O O O Hf O O O O Hf O Hf O O Hf Hf O Hf Hf Hf Hf O O O O O Hf O Hf O O O O O Hf O O O Hf Ra O Ra O O Ge Ge O O O O Ge O O O Ge O O Ra Ra", "tags": "10101111000111100010000110110000000110011110001110101001110001100001000111221222111212212211122122212112111212222121112212112121112222112121112211111111111111111111", "positions_angstrom": [[10.068, 4.974, 11.011], [3.743, 7.962, 6.372], [9.638, 7.909, 13.342], [6.683, 7.696, 8.266], [10.583, 7.137, 14.418], [1.348, 8.042, 9.587], [6.138, 9.689, 12.208], [2.697, 5.626, 9.404], [7.82, 4.75, 7.425], [2.595, 2.684, 7.701], [5.491, 1.182, 6.538], [2.472, 0.72, 12.677], [6.265, 4.051, 12.096], [5.318, 8.355, 12.543], [6.076, 9.951, 10.609], [7.615, 5.301, 8.943], [2.109, 6.927, 8.681], [10.08, 1.79, 8.537], [6.414, 6.431, 10.767], [6.416, 6.373, 9.151], [4.412, 10.348, 8.5], [3.906, 3.559, 8.02], [4.159, 0.345, 6.964], [7.733, 9.658, 12.648], [7.037, 6.288, 13.239], [9.396, 4.462, 7.261], [4.059, 2.823, 12.852], [4.208, 1.243, 10.716], [6.806, 7.455, 6.655], [1.114, 6.364, 7.549], [6.284, 1.548, 9.034], [2.072, 2.208, 9.137], [2.573, 7.153, 5.519], [4.028, 4.717, 9.141], [5.128, 5.672, 8.488], [0.072, 3.856, 9.96], [10.227, 7.924, 9.738], [6.64, 1.864, 7.469], [7.368, 5.939, 6.399], [4.351, 5.545, 13.031], [0.872, 1.131, 12.532], [0.387, 4.725, 12.388], [9.318, 9.228, 12.436], [9.496, 8.738, 6.727], [3.752, 9.564, 6.072], [1.523, 3.654, 7.028], [3.966, 1.288, 12.308], [0.552, 2.347, 9.684], [4.24, 4.151, 10.618], [0.493, 5.216, 5.332], [10.101, 6.404, 10.263], [6.892, 3.44, 7.192], [8.537, 4.836, 11.456], [9.544, 8.254, 8.288], [1.056, 6.641, 5.957], [10.37, -0.116, 12.959], [9.605, 8.91, 10.871], [0.474, 1.46, 11.016], [3.296, 7.754, 7.936], [2.926, 1.389, 6.81], [8.011, 1.134, 7.071], [8.484, 3.448, 13.899], [4.664, 4.184, 12.175], [10.473, 7.84, 5.774], [5.292, 7.533, 6.039], [9.605, 1.288, 7.043], [10.063, 10.273, 6.662], [5.246, 0.514, 9.714], [0.107, 3.94, 6.324], [7.954, 8.522, 6.185], [10.096, 2.412, 5.935], [7.127, 5.404, 11.883], [1.409, 1.932, 20.333], [9.44, 6.286, 18.176], [2.786, 3.501, 22.369], [9.505, -0.0, 23.751], [7.867, 1.729, 18.701], [5.504, 7.006, 22.176], [4.259, 0.002, 23.761], [6.92, 1.752, 22.65], [1.353, 7.122, 18.575], [2.688, 8.749, 18.953], [2.804, 1.641, 18.73], [10.756, 3.504, 22.165], [9.318, 5.214, 20.393], [10.755, 0.003, 22.169], [5.555, 1.755, 24.127], [6.617, 8.714, 20.446], [5.504, 0.006, 22.173], [1.672, 5.252, 22.651], [2.835, 1.581, 16.733], [10.214, 3.27, 15.734], [9.165, 3.507, 18.351], [10.754, 7.003, 22.166], [2.785, 7.004, 22.371], [1.42, -0.028, 18.621], [10.803, 1.755, 24.125], [8.363, 8.753, 24.175], [8.362, 5.248, 24.18], [7.847, 5.099, 18.924], [6.92, 8.752, 22.653], [3.947, -0.11, 18.534], [3.704, 3.614, 18.541], [3.112, 1.752, 24.186], [10.454, 7.004, 20.072], [10.411, -0.006, 19.969], [4.14, 5.292, 20.361], [3.113, 8.753, 24.185], [9.443, 8.695, 19.818], [4.257, 7.002, 23.763], [8.034, 0.002, 22.359], [5.505, 3.51, 22.175], [2.784, 0.002, 22.373], [2.599, 8.808, 16.707], [1.672, 1.752, 22.654], [6.697, 1.718, 20.475], [10.39, 4.948, 17.03], [6.646, 5.22, 20.564], [10.804, 8.748, 24.125], [9.508, 6.999, 23.752], [10.46, 3.47, 20.09], [8.361, 1.75, 24.174], [5.419, -0.078, 20.041], [5.353, 7.023, 20.046], [1.671, 8.751, 22.654], [2.653, 5.36, 18.965], [8.035, 3.502, 22.36], [1.381, 8.744, 20.55], [6.524, 3.513, 18.552], [10.453, 7.744, 15.978], [8.031, 7.0, 22.367], [4.257, 3.502, 23.762], [10.803, 5.25, 24.122], [9.508, 3.5, 23.75], [1.405, 5.286, 20.539], [9.334, 0.385, 18.182], [5.554, 5.253, 24.137], [6.535, 0.215, 18.33], [3.111, 5.253, 24.182], [5.185, 3.49, 20.108], [5.2, 7.364, 15.197], [1.961, 5.674, 16.587], [5.556, 8.755, 24.131], [6.917, 5.25, 22.658], [8.067, 8.582, 17.575], [8.058, 4.834, 16.449], [11.076, 0.528, 16.117], [7.587, 1.89, 16.373], [4.13, 8.697, 20.339], [5.408, 6.938, 13.574], [8.328, 3.271, 15.698], [4.202, 1.709, 20.218], [1.703, 7.361, 14.318], [1.072, 4.024, 18.361], [3.891, 6.966, 18.454], [10.214, 3.892, 13.85], [10.227, 5.557, 14.711], [5.217, 0.392, 12.945], [6.549, 6.567, 18.379], [1.822, 7.382, 16.186], [0.628, 2.342, 13.558], [9.315, 1.769, 20.271], [5.157, 5.034, 16.516], [4.786, -0.038, 16.094]]}, "run_times": ["melt and quench of 2 cells with the learned potential PET-MAD, 64 runs (164 atoms): 2,034 to 4,594 s each on 4 vCPUs (AMD EPYC, Intel Xeon).", "r²SCAN relaxation, 128 runs (164 atoms): 271 to 3,019 s each on 16 vCPUs (AMD EPYC, Intel Xeon).", "HSE06 single point, 4 runs (164 atoms): 438 to 837 s each on 16 vCPUs (AMD EPYC, Intel Xeon)."]}